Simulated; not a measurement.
{"formula": "AgTe2F11", "space_group": "Ima2", "property": "Bader charges", "method": {"name": "r²SCAN, with Bader's analysis of the density", "program": "our DFT code", "known_error": "In our tests on over 100 crystals, our DFT code's and VASP's mean charges of an element differed by 0.01 e in the median, and by about 0.3 e at most, in perchlorates, where our DFT code's match a calculation with all the electrons."}, "notes": ["Sites are numbered by element in the order of the structure's list, and are given only where an element's atoms differ by 0.05 e or more.", "A Bader charge is not an oxidation state: in a salt it's usually smaller, and in an alloy it also counts how the atoms share the space.", "Our own script averages the atoms' charges, and gives any maximum of the density on a bond between two like atoms of a non-metal or metalloid to those atoms.", "The values leave out spin–orbit coupling.", "The remaining notes are on the crystal's structure and ground state.", "r²SCAN puts Cu's and Ag's filled d levels too high, so such a compound's gap is typically 1 to 2 eV too narrow, and can close."], "values": {"mean_charges_e": {"Ag": 0.86, "Te": 3.32, "F": -0.68}, "charges_of_unlike_sites_e": {"Te1": 3.86, "Te2": 2.78, "F1": -0.66, "F2": -0.66, "F3": -0.69, "F4": -0.73, "F5": -0.72, "F6": -0.63, "F7": -0.66}, "mean_basin_volumes_Å3": {"Ag": 21.9, "Te": 12.0, "F": 16.0}}, "structure": {"cell": {"a": 9.91, "b": 10.171, "c": 9.46}, "sites": [["Ag", "4a", 0, 0, 0], ["Te", "4b", 0.25, 0.1817, 0.4657], ["Te", "4b", 0.25, 0.7398, 0.2282], ["F", "4b", 0.25, 0.0422, 0.5888], ["F", "4b", 0.25, 0.172, 0.8503], ["F", "4b", 0.25, 0.6636, 0.8969], ["F", "8c", 0.1064, 0.6409, 0.3346], ["F", "8c", 0.115, 0.6259, 0.6741], ["F", "8c", 0.118, 0.1057, 0.3586], ["F", "8c", 0.1198, 0.2376, 0.0747]], "relaxed_in": "r²SCAN", "starting_structure": "a calculated one from the Alexandria database"}, "ground_state": {"method": "r²SCAN", "program": "our DFT code", "energy_above_hull_meV_per_atom": 36, "magnetic_order": "none"}, "notes_on_the_results": {"notes": ["The basins leave out 7% of the cell, where the density is under 0.001 electrons per bohr³."]}, "run_times": {"this_property": ["Our DFT code, r²SCAN single point with Bader charges (28 atoms, 96 k-points): 26 s on 16 vCPUs (AMD EPYC)."]}}